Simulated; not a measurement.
{"formula": "C12H12DyNaO12", "space_group": "C222_1", "property": "one free layer's structure and bands, and the energy to peel it off the crystal", "method": {"name": "r²SCAN+rVV10, with HSE06 for the gap that is marked so", "program": "our DFT code", "known_error": "In our tests its exfoliation energies lay within the wide scatter of measurements for three crystals and 35% under the one measurement for a fourth, the gaps of 11 monolayers were on average a fifth narrower than tunnelling spectra give on a substrate (which itself narrows them), and the ionisation energies of three dichalcogenides were within 0.15 eV of the usual values on a substrate, so that with the narrow gaps their affinities came out 0.4 to 0.6 eV too large, while wide-gap BN's ionisation energy was 1.5 eV too small. Those tests were all without HSE06."}, "notes": ["The layers touch through hydrogen atoms and may be held by hydrogen bonds, which hold none of the crystals in our tests.", "X lies along the layer's a, and Y along its b.", "The band edges leave out the 4f levels of Dy, which may really lie in the gap and set the ionisation energy or the affinity.", "The layer's values leave out spin–orbit coupling.", "The shortest contact between the crystal's layers is H–O.", "The layer was relaxed with about 14 Å of vacuum between its images, keeping its symmetry, and wasn't tested for distortions or unstable vibrations. Its cell is converged to about 0.3% by its stress, with any steps made between relaxations in fixed cells.", "The space group and the ground state are the bulk crystal's, as are the sizes of the errors in the later notes, though their warnings about the method hold for the layer too.", "The remaining notes are on the crystal's structure and ground state.", "Dy is calculated as trivalent, with its 4f electrons held in the core, so their moment and levels are left out. Its PAW file is pslibrary's, regenerated with an added f projector that was set by agreement with VASP.", "The gap in r²SCAN+rVV10 is usually too narrow, but the 4f levels that are left out, above all Pr's and Tb's, can really lie inside a wide gap, and make the real one narrower still."], "caution": "Some of these results are doubtful; see the notes after them.", "structure": {"free_layer": {"layer_group_in_its_standard_setting": "p2_12_12", "cell": {"a": 6.676, "b": 7.616, "gamma": 90.0}, "columns": ["element", "x", "y", "height_Å"], "atoms": [["Na", 0.5, 0.5, -3.169], ["Na", 0.0, 0.0, 3.169], ["Dy", 0.0, 0.5, -1.629], ["Dy", 0.5, 0.0, 1.629], ["H", 0.311, 0.5704, -8.407], ["H", 0.689, 0.4296, -8.407], ["H", 0.3135, 0.5721, -5.927], ["H", 0.6865, 0.4279, -5.927], ["H", 0.1715, 0.2378, -5.212], ["H", 0.8285, 0.7622, -5.212], ["H", 0.218, 0.0397, -5.184], ["H", 0.782, 0.9603, -5.184], ["H", 0.1141, 0.1597, -3.075], ["H", 0.8859, 0.8403, -3.075], ["H", 0.2267, 0.9922, -1.359], ["H", 0.7733, 0.0078, -1.359], ["H", 0.2733, 0.4922, 1.359], ["H", 0.7267, 0.5078, 1.359], ["H", 0.3859, 0.6597, 3.075], ["H", 0.6141, 0.3403, 3.075], ["H", 0.282, 0.5397, 5.184], ["H", 0.7179, 0.4603, 5.184], ["H", 0.3285, 0.7378, 5.212], ["H", 0.6715, 0.2622, 5.212], ["H", 0.1865, 0.0721, 5.927], ["H", 0.8135, 0.9279, 5.927], ["H", 0.189, 0.0704, 8.407], ["H", 0.811, 0.9296, 8.407], ["C", 0.0, 0.5, -10.044], ["C", 0.0, 0.5, -8.556], ["C", 0.177, 0.5395, -7.842], ["C", 0.823, 0.4605, -7.842], ["C", 0.178, 0.5391, -6.473], ["C", 0.822, 0.4609, -6.473], ["C", 0.0, 0.5, -5.743], ["C", 0.0, 0.5, -4.326], ["C", 0.0885, 0.0661, -1.19], ["C", 0.9115, 0.9339, -1.19], ["C", 0.394, 0.661, -0.146], ["C", 0.606, 0.339, -0.146], ["C", 0.106, 0.161, 0.146], ["C", 0.894, 0.839, 0.146], ["C", 0.4115, 0.5661, 1.19], ["C", 0.5885, 0.4339, 1.19], ["C", 0.5, 0.0, 4.326], ["C", 0.5, 0.0, 5.743], ["C", 0.322, 0.0391, 6.473], ["C", 0.678, 0.9609, 6.473], ["C", 0.323, 0.0395, 7.842], ["C", 0.677, 0.9605, 7.842], ["C", 0.5, 0.0, 8.556], ["C", 0.5, 0.0, 10.044], ["O", 0.0755, 0.3668, -10.548], ["O", 0.9245, 0.6332, -10.548], ["O", 0.2132, 0.1426, -4.626], ["O", 0.7868, 0.8574, -4.626], ["O", 0.165, 0.5138, -3.63], ["O", 0.835, 0.4862, -3.63], ["O", 0.0613, 0.1963, -2.19], ["O", 0.9387, 0.8037, -2.19], ["O", 0.3212, 0.5775, -1.122], ["O", 0.6788, 0.4225, -1.122], ["O", 0.454, 0.8162, -0.211], ["O", 0.546, 0.1838, -0.211], ["O", 0.046, 0.3162, 0.211], ["O", 0.954, 0.6838, 0.211], ["O", 0.1788, 0.0775, 1.122], ["O", 0.8212, 0.9225, 1.122], ["O", 0.4387, 0.6963, 2.19], ["O", 0.5613, 0.3037, 2.19], ["O", 0.335, 0.0138, 3.63], ["O", 0.665, 0.9862, 3.63], ["O", 0.2868, 0.6426, 4.626], ["O", 0.7132, 0.3574, 4.626], ["O", 0.4245, 0.8668, 10.548], ["O", 0.5755, 0.1332, 10.548]], "relaxed_in": "r²SCAN+rVV10"}, "bulk_crystal": {"cell": {"a": 6.783, "b": 30.281, "c": 7.385}, "sites": [["Na", "4b", 0, 0.1418, 0.25], ["Dy", "4b", 0, 0.6955, 0.25], ["H", "8c", 0.1106, 0.3497, 0.3838], ["H", "8c", 0.1082, 0.0985, 0.9119], ["H", "8c", 0.1201, 0.1037, 0.5958], ["H", "8c", 0.1846, 0.0305, 0.7618], ["H", "8c", 0.1845, 0.0516, 0.2425], ["H", "8c", 0.223, 0.2914, 0.2285], ["C", "4b", 0, 0.4153, 0.25], ["C", "4b", 0, 0.4645, 0.25], ["C", "4b", 0, 0.5563, 0.25], ["C", "4b", 0, 0.6052, 0.25], ["C", "8c", 0.0917, 0.2866, 0.3122], ["C", "8c", 0.1085, 0.2432, 0.4128], ["C", "8c", 0.1785, 0.4667, 0.7453], ["C", "8c", 0.178, 0.4877, 0.2564], ["O", "8c", 0.0096, 0.1007, 0.5138], ["O", "8c", 0.043, 0.2419, 0.5709], ["O", "8c", 0.0773, 0.3207, 0.4437], ["O", "8c", 0.1595, 0.395, 0.284], ["O", "8c", 0.1617, 0.3737, 0.7545], ["O", "8c", 0.1835, 0.2105, 0.3315]], "relaxed_in": "r²SCAN+rVV10", "starting_structure": "a measured one from the Crystallography Open Database"}}, "values": {"exfoliation_energy_meV_per_Å2": null, "exfoliation_energy_without_relaxing_the_layer_meV_per_Å2": 245.7, "layer_band_gap_eV": null, "layer_spacing_in_the_crystal_Å": 15.14, "shortest_contact_between_layers_Å": 1.59}, "ground_state": {"method": "r²SCAN+rVV10", "program": "our DFT code", "energy_above_hull_meV_per_atom": 133, "magnetic_order_without_4f_moments": "none"}, "notes_on_the_results": {"notes": ["As the free layer relaxes it breaks or forms bonds (Na–O goes from 2.31 to 3.63 Å), so it's no longer the crystal's layer. So the relaxed layer's figures are unreliable, and none is given as a value. Its structure is given as its runs left it.", "The layer changes its shape when it's freed, with atoms moving by up to 2.9 Å.", "The layer's gap comes out indirect, with its valence top at S and its conduction bottom at a point 0.6 of the way from Γ to X, but by under 0.1 eV, too little for the method to settle.", "In HSE06, by our DFT code, at the same positions and without spin–orbit coupling, the layer's gap is 1.39 eV, direct or nearly so. The crystal's gap in HSE06 is 3.77 eV."]}, "run_times": {"this_property": ["Our DFT code, r²SCAN+rVV10 single point, 7 runs (76 atoms): from 17 s (24 k-points) to 77 s (12 k-points, spin-polarised, cell with vacuum) on 16 vCPUs (AMD EPYC), summing to 4.0 min.", "Our DFT code, r²SCAN+rVV10 relaxation in a fixed cell, 6 runs (76 atoms, 12 k-points, cell with vacuum): from 59 s (10 steps) to 8.0 min (spin-polarised, 37 steps) on 16 vCPUs (AMD EPYC), summing to 20 min.", "Our DFT code, r²SCAN+rVV10 single point with band energies, 2 runs (76 atoms, 20 k-points, cell with vacuum): 54 s (bands at 23 k-points) and 84 s (bands at 47 k-points) on 16 vCPUs (AMD EPYC).", "Our DFT code, HSE06 single point with band energies (76 atoms, 9 k-points, bands at 2 k-points, cell with vacuum): 26 min on 32 vCPUs (AMD EPYC).", "Our DFT code, HSE06 single point with band energies (76 atoms, 9 k-points, bands at 1 k-point): 4.8 min on 16 vCPUs (AMD EPYC).", "Together these used 22 vCPU-hours."]}}